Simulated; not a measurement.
{"formula": "LuPt3", "space_group": "Pm-3m", "property": "relaxed structure and ground state", "method": {"name": "OFR2", "program": "VASP 6.6.1", "in_general": "The crystal is relaxed with density functional theory in VASP, a plane-wave PAW code, using OFR2, a meta-GGA functional that takes the density's Laplacian in place of the orbitals' kinetic energy, with spin. DFT starts from a learned potential's guess (PET-MAD or PET-OMat) where that lies near the starting structure, and from the starting structure too where the guess goes far. A few collinear magnetic orders are tried wherever a moment survives, and the relaxation keeps the starting symmetry unless such an order lowers it. All this is at 0 K, for perfectly ordered crystals, without zero-point energy, spin–orbit coupling, a Hubbard U or long-range dispersion forces. VASP gives the energies, forces and stresses, and our own optimiser moves the atoms and the cell, with the stress corrected for the finite cutoff. In our tests 14 of 17 magnets with up to four atoms gave a result, for 4 to 38 core-hours each, and most larger ones hadn't after three hours on 16 CPUs. Its stress missed its energy's slope by enough to move the volumes of elemental H, Mn and Fe by 4 to 5%, and its forces on Zr were noisy by up to 0.08 eV/Å. Two elements that it doesn't take here converged in it to energies that seem too low by over 0.1 eV per atom, and a compound could do the same.", "caveats": ["In our tests this functional took one or more elements, which it isn't run on, to energies that seem too low by over 0.1 eV per atom. A compound could do the same."]}, "structure": {"cell": {"a": 4.033}, "sites": [["Lu", "1a", 0, 0, 0], ["Pt", "3c", 0, 0.5, 0.5]], "relaxed_in": "OFR2", "starting_structure": "a measured one from the Crystallography Open Database", "before_relaxation": {"space_group": "Pm-3m", "cell": {"a": 4.027}, "sites": [["Lu", "1a", 0, 0, 0], ["Pt", "3c", 0, 0.5, 0.5]]}}, "values": {"volume_Å3_per_atom": 16.4, "density_g_per_cm3": 19.25, "formation_energy_eV_per_atom": -1.075, "band_gap_eV": 0.0, "magnetic_order": "none"}, "measured": ["Measured at an unlisted temperature: a = 4.027 Å (Erdmann and Keller, Journal of Solid State Chemistry 7, 40, 1973; COD 1523563). The relaxed volume is 0.5% larger."], "notes_on_the_results": {"notes": ["Relaxed LuPt₃: space group Pm-3m, 4 atoms in the primitive cell, 16.40 Å³ per atom, 19.25 g/cm³", "Neighbours: Lu has 12 Pt at 2.85 Å [cuboctahedron]. Pt has 4 Lu at 2.85 Å and 8 Pt at 2.85 Å [cuboctahedron].", "Formation energy: −1.075 eV per atom, from hcp Lu (space group P6_3/mmc) and fcc Pt (space group Fm-3m).", "Magnetism: no moments. No lower state came from starting with parallel or opposed spins.", "Band gap (OFR2): none, so it is a metal. The density of states at the Fermi level, averaged over about 0.1 eV, is 0.76 per eV per atom."]}, "run_times": {"this_calculation": ["VASP, OFR2 single point, 9 runs (light settings): from 77 s (4 atoms, 5×5×5 k-mesh, spin-polarised) to 8.4 min (8 atoms, 216 k-points, spin-polarised) on 4 vCPUs (AMD EPYC), summing to 30 min.", "VASP, OFR2 single point (8 atoms, 6×6×6 k-mesh, spin-polarised, light settings): 3.4 min on 16 vCPUs (AMD EPYC).", "The learned potential PET-OMat, finite-difference Hessian to precondition DFT's relaxation, 2 runs (4 atoms): 10 to 11 s each on 4 vCPUs (AMD EPYC).", "VASP, OFR2 relaxation, 2 runs (4 atoms, 3 steps): 2.6 min (500 k-points) and 4.4 min (13×13×13 k-mesh) on 16 vCPUs (AMD EPYC).", "VASP, OFR2 single point with band energies (4 atoms, 686 k-points, bands at 78 k-points): 1.8 min on 4 vCPUs (Intel Xeon).", "Together these used 5.0 vCPU-hours."]}}